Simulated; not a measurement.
{"formula": "SmBS3", "space_group": "Pna2_1", "property": "Bader charges", "method": {"name": "r²SCAN, with Bader's analysis of the density", "program": "our DFT code", "known_error": "In our tests on ten compounds of lanthanides with 4f in the core, our DFT code's charge on the lanthanide was 0.03 to 0.08 e higher than VASP's, and no other element's differed by more."}, "notes": ["A Bader charge is not an oxidation state: in a salt it's usually smaller, and in an alloy it also counts how the atoms share the space.", "Our own script averages the atoms' charges, and gives any maximum of the density on a bond between two like atoms of a non-metal or metalloid to those atoms.", "The remaining notes are on the crystal's structure and ground state.", "Sm is calculated as trivalent, with its 4f electrons held in the core, so their moment and levels are left out. Its PAW file is pslibrary's, regenerated with an added f projector that was set by agreement with VASP.", "Sm's empty 4f level may really lie below the conduction band, and narrow the gap.", "The gap in r²SCAN is usually too narrow, unless a real 4f level lies inside it."], "structure": {"cell": {"a": 7.389, "b": 6.078, "c": 8.854}, "sites": [["Sm", "4a", 0.1177, 0.0619, 0], ["B", "4a", 0.1435, 0.5998, 0.1697], ["S", "4a", 0.0043, 0.3867, 0.5082], ["S", "4a", 0.1741, 0.8318, 0.2976], ["S", "4a", 0.2061, 0.8655, 0.6988]], "relaxed_in": "r²SCAN", "starting_structure": "a measured one from the Crystallography Open Database"}, "values": {"mean_charges_e": {"Sm": 2.0, "B": 1.78, "S": -1.26}, "mean_basin_volumes_Å3": {"Sm": 17.4, "B": 4.0, "S": 26.0}}, "ground_state": {"method": "r²SCAN", "program": "our DFT code", "energy_above_hull_meV_per_atom": 0, "magnetic_order_without_4f_moments": "none"}, "run_times": {"this_property": ["Our DFT code, r²SCAN single point with Bader charges (20 atoms, 96 k-points): 53 s on 4 vCPUs (AMD EPYC)."]}}